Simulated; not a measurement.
{"formula": "Fe2TiIn", "space_group": "P4/mmm", "property": "magnetic moments under pressure", "method": {"name": "r²SCAN, from cells of slightly less and more volume with the shape and atoms relaxed, at 0 K", "program": "dft", "known_error": "In our tests of r²SCAN on three strongly magnetic metals, the net moment's fall with pressure was within 12% of the measured one in two of them, but three times too small in YFe₂, and in 29 crystals whose d ln m/d ln V was 1 or more, another meta-GGA found no magnetic order in half, and typically differed by a factor of two in the rest."}, "notes": ["The remaining notes are on the crystal's structure and ground state.", "r²SCAN puts the magnetic metals Cr, Fe and Co too low in energy beside many of their compounds, so one that has been made can seem unstable, most of all where that element is among its competing phases.", "r²SCAN can give a metal moments that are too large, or that the real one lacks, and can choose the wrong order."], "caution": "Some of these results are doubtful; see the notes after them.", "values": {"log_moment_slope_with_log_volume": 1.06, "hydrostatic_bulk_modulus_GPa": 104}, "structure": {"cell": {"a": 4.197, "c": 3.458}, "sites": [["Fe", "2e", 0, 0.5, 0.5], ["Ti", "1a", 0, 0, 0], ["In", "1c", 0.5, 0.5, 0]], "relaxed_in": "r²SCAN", "starting_structure": "a guess, made by putting other elements into a known structure and scaling its cell"}, "ground_state": {"method": "r²SCAN", "program": "dft", "energy_above_hull_meV_per_atom": 203, "magnetic_order": "ferrimagnetic"}, "notes_on_the_results": {"notes": ["With 2% less and more volume (steps of 0.02 in ln V), and the shape and atoms relaxed, in the same magnetic order, the pressure changes by +2.18 and −1.99 GPa, which is a bulk modulus of 104 GPa. Each 1% of volume changes a by 0.25% and c by 0.50%.", "The integral of the spin density's size, which is 1.81 μB per atom, changes by −2.16% when squeezed and by +2.08% when stretched, so d ln m/d ln V is 1.06. The net moment changes by −0.102 and +0.102 μB per formula unit.", "Its elastic constants didn't settle whether the structure is mechanically stable, and these results are for it with its symmetry kept.", "The remaining notes are on the crystal's structure and ground state.", "Another structure of this formula, one from the Materials Project in space group Fm-3m, lies 27 meV per atom below the crystal."]}, "run_times": {"this_property": ["r²SCAN relaxation in a fixed cell, 5 runs (4 atoms, 3,328 k-points, spin-polarised, 1 step): 7 to 14 s each on 16 vCPUs, summing to 49 s."]}}